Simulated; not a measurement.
{"formula": "In2P2O7", "space_group": "P2_1/c", "property": "electric field gradients and quadrupole couplings", "method": {"name": "r²SCAN", "program": "dft", "known_error": "In our tests on 74 crystals, 83 quadrupole couplings of various elements lay typically 10% from the measured ones, and within 25% four times in five, though small ones can be far off."}, "notes": ["The gradients are for atoms at rest. Vzz is the tensor's principal value of largest size. A coupling is the size of eQVzz/h, for the isotope's tabulated quadrupole moment Q (Stone, IAEA, INDC(NDS)-0833, 2021). A site's number counts its element's sites in the structure's order.", "Spin–orbit coupling is left out, which can move the gradients at and beside In. In our tests it moved some heavy elements' by next to nothing, and Bi's in Bi₂Se₃ by over half.", "The remaining notes are on the crystal's structure and ground state.", "The gap in r²SCAN is typically 20 to 30% too narrow, by our tests."], "values": {"sites": {"In1": {"Vzz_1e21_V_per_m2": 1.67, "asymmetry": 0.58, "Vzz_axis": "at 73° to its shortest bond (to O)", "isotope": "115In", "quadrupole_coupling_size_MHz": 31.2, "highest_NQR_line_MHz": 5.06}, "In2": {"Vzz_1e21_V_per_m2": -2.4, "asymmetry": 0.62, "Vzz_axis": "at 71° to its shortest bond (to O)", "isotope": "115In", "quadrupole_coupling_size_MHz": 44.7, "highest_NQR_line_MHz": 7.22}, "P1": {"Vzz_1e21_V_per_m2": 4.69, "asymmetry": 0.26}, "P2": {"Vzz_1e21_V_per_m2": 5.39, "asymmetry": 0.06}, "O1": {"Vzz_1e21_V_per_m2": 9.17, "asymmetry": 0.44, "isotope": "17O", "quadrupole_coupling_size_MHz": 5.68, "highest_NQR_line_MHz": 1.64}, "O2": {"Vzz_1e21_V_per_m2": 8.64, "asymmetry": 0.38, "isotope": "17O", "quadrupole_coupling_size_MHz": 5.35, "highest_NQR_line_MHz": 1.56}, "O3": {"Vzz_1e21_V_per_m2": 10.8, "asymmetry": 0.22, "isotope": "17O", "quadrupole_coupling_size_MHz": 6.68, "highest_NQR_line_MHz": 1.98}, "O4": {"Vzz_1e21_V_per_m2": 10.5, "asymmetry": 0.15, "isotope": "17O", "quadrupole_coupling_size_MHz": 6.49, "highest_NQR_line_MHz": 1.94}, "O5": {"Vzz_1e21_V_per_m2": 12.9, "asymmetry": 0.51, "isotope": "17O", "quadrupole_coupling_size_MHz": 7.96, "highest_NQR_line_MHz": 2.28}, "O6": {"Vzz_1e21_V_per_m2": 10.0, "asymmetry": 0.31, "isotope": "17O", "quadrupole_coupling_size_MHz": 6.22, "highest_NQR_line_MHz": 1.83}, "O7": {"Vzz_1e21_V_per_m2": 9.47, "asymmetry": 0.47, "isotope": "17O", "quadrupole_coupling_size_MHz": 5.86, "highest_NQR_line_MHz": 1.69}}}, "structure": {"cell": {"a": 7.539, "b": 10.484, "c": 8.503, "beta": 106.08}, "sites": [["In", "4e", 0.1678, 0.1802, 0.0634], ["In", "4e", 0.2385, 0.5996, 0.2594], ["P", "4e", 0.1324, 0.5973, 0.8265], ["P", "4e", 0.4378, 0.6372, 0.6902], ["O", "4e", 0.0113, 0.0055, 0.221], ["O", "4e", 0.0743, 0.729, 0.7517], ["O", "4e", 0.1357, 0.5911, 0.0028], ["O", "4e", 0.3144, 0.6069, 0.5213], ["O", "4e", 0.3387, 0.5704, 0.8158], ["O", "4e", 0.3711, 0.0788, 0.77], ["O", "4e", 0.4553, 0.7211, 0.2322]], "relaxed_in": "r²SCAN", "starting_structure": "a measured one from the Crystallography Open Database"}, "ground_state": {"method": "r²SCAN", "program": "dft", "energy_above_hull_meV_per_atom": 40, "magnetic_order": "none"}, "notes_on_the_results": {"notes": ["By Löwdin's projections, In1's p orbital along the axis of Vzz holds 0.16 electrons, and the two across it 0.18 each on average; In2's p orbital along the axis of Vzz holds 0.39 electrons, and the two across it 0.37 each on average. These counts move charge from anions to cations, so they compare only between sites with like neighbours, and to about 0.03 electron. In our tests an imbalance of under 0.2 electron followed the gradient poorly."]}, "run_times": {"this_property": ["r²SCAN single point with electric field gradients (44 atoms, 60 k-points): 18 s on 16 vCPUs (AMD EPYC).", "r²SCAN single point (44 atoms, 60 k-points): 26 s on 16 vCPUs (AMD EPYC).", "Together these used 12 vCPU-minutes."]}}